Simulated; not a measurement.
{"material": "amorphous P₀.₆Si₀.₄O₁.₆₇N₀.₄₂ on Si", "family": "amorphous insulators on silicon, germanium and other cubic channels", "design": {"channel": "Si", "host": "P", "guest": "Si", "share": 0.4, "nitrogen": 0.2}, "what": "one periodic stack of amorphous P₀.₆Si₀.₄O₁.₆₇N₀.₄₂ and Si(001), with two interfaces", "formula": "N20O78P24Si104", "method": "A stack is periodic, with two abrupt interfaces on Si(001), and has no native oxide, interlayer, hydrogen or fixed charge. The insulator has just enough extra anions to take the electrons of the faces' cut bonds. The insulator was melted and quenched between the faces by the learned potential PET-MAD, with every mass set to 25 u, under restraints that keep the channel whole, its back bonds free of anions, the anions apart and the film unpolarised. Then r²SCAN relaxed it for up to about eight steps at one k-point, with the channel's inner planes held, and lined up the two sides by the potentials at their atoms. The insulator's edges are medians over 4 cells of the glass alone, which PET-MAD quenched and r²SCAN relaxed. They are from PBE0 with 1/ε∞ of exact exchange, in one snapshot of PET-MAD's zero-point and 300 K vibrations. The channel's edges are HSE06's at r²SCAN's lattice, with the valence edge raised as spin–orbit coupling raises r²SCAN's. The code is our DFT code, but for the channel's lattice and spin–orbit shift and the glass's ε∞, which are VASP's.", "check_against_measurements": {"summary": "This method failed its check, against internal photoemission from one group on 12 channels and photoemission from seven groups on silicon. Between channels, a change in the insulator's conduction edge over the channel's valence edge was 0.68 eV off (root mean square), where 0.5 was allowed and predicting no change gives 0.70. A change of insulator was 0.69 eV off for electrons, against 0.64, and 0.87 for holes, against 0.92. Without silica, both were about twice as far off as predicting no change. Against internal photoemission, the conduction edges of insulators other than silica lay 0.5 eV too low on silicon, on average, and 0.5 eV too high on germanium. Barriers for holes were 0.7 eV too high on average, and Al₂O₃'s and HfO₂'s on silicon 0.9 to 2.3 eV too high. Nine of the alloy channels weren't compared, SiGe among them. The channel's gap, which the barrier for electrons subtracts, is unchecked, as are the density, the permittivity and the bonds.", "properties": {}}, "caveats": ["The potential feels no long-range field, and it sets where the ions near the interface end up, and so the interface's dipole. Melting eight pairs again in r²SCAN moved their mean barriers by up to 0.7 eV, and the standard errors leave that out.", "A stack has a gap if r²SCAN gives it over 0.3 eV at its one k-point. The others are averaged in, and the mean is unsound if they are the majority.", "By our own rule, a cell is partly crystallised if its cations' strongest Bragg peak is over half a perfect crystal's. Glassy ones have 0.15 to 0.4 of it, and some lie between.", "The hybrid's gaps of these glasses can miss those of real films by about 2 eV either way. Silica's is 9.9 eV against a measured 8.9 (Afanas'ev and Stesmans, 2000)."], "this_stack": {"electron_barrier_ev": null, "hole_barrier_ev": null, "r2scan_gap_at_one_k_point_ev": 0.093}, "mean_of_all_stacks": {"electron_barrier_ev": null, "hole_barrier_ev": null, "percent_with_a_gap": 20.0}, "partly_crystallised": false, "strongest_bragg_peak_of_the_cations": 0.328, "mean_atom_of_the_channel_faces": {"bonds_to_insulator_anions": 2.125, "bonds_to_insulator_cations": 0.062, "bonds_along_the_face": 0.0, "share_with_under_four_bonds": 0.0}, "largest_force_left_ev_angstrom": 0.187, "quench_ps": 13.8, "structure_from_learned_potential": {"lattice_angstrom": [[10.88, 0.0, 0.0], [0.0, 10.88, 0.0], [0.0, 0.0, 31.939]], "sites_fractional": [["Si", 0.0178, 0.0019, 0.43], ["Si", 0.2866, 0.3345, 0.4259], ["Si", 0.0291, 0.5323, 0.4171], ["Si", 0.2186, 0.7277, 0.4288], ["Si", 0.5219, 0.0235, 0.4209], ["Si", 0.7515, 0.2139, 0.4326], ["Si", 0.5369, 0.4802, 0.4408], ["Si", 0.7015, 0.7172, 0.4245], ["Si", 0.1285, 0.3819, 0.3781], ["Si", 0.3738, 0.1485, 0.388], ["Si", 0.134, 0.8779, 0.3842], ["Si", 0.3542, 0.6012, 0.39], ["Si", 0.6459, 0.3648, 0.39], ["Si", 0.8832, 0.1133, 0.3858], ["Si", 0.6189, 0.8715, 0.3801], ["Si", 0.8652, 0.6297, 0.3835], ["Si", 0.9981, 0.2466, 0.3419], ["Si", 0.2562, 0.0096, 0.343], ["Si", 0.9991, 0.755, 0.3423], ["Si", 0.249, 0.5012, 0.3368], ["Si", 0.5081, 0.2549, 0.3433], ["Si", 0.7518, 0.9974, 0.3409], ["Si", 0.4892, 0.7377, 0.3428], ["Si", 0.7513, 0.4964, 0.3417], ["Si", 0.125, 0.125, 0.2981], ["Si", 0.375, 0.375, 0.2981], ["Si", 0.125, 0.625, 0.2981], ["Si", 0.375, 0.875, 0.2981], ["Si", 0.625, 0.125, 0.2981], ["Si", 0.875, 0.375, 0.2981], ["Si", 0.625, 0.625, 0.2981], ["Si", 0.875, 0.875, 0.2981], ["Si", 0.0, 0.0, 0.2555], ["Si", 0.25, 0.25, 0.2555], ["Si", 0.0, 0.5, 0.2555], ["Si", 0.25, 0.75, 0.2555], ["Si", 0.5, 0.0, 0.2555], ["Si", 0.75, 0.25, 0.2555], ["Si", 0.5, 0.5, 0.2555], ["Si", 0.75, 0.75, 0.2555], ["Si", 0.125, 0.375, 0.2129], ["Si", 0.375, 0.125, 0.2129], ["Si", 0.125, 0.875, 0.2129], ["Si", 0.375, 0.625, 0.2129], ["Si", 0.625, 0.375, 0.2129], ["Si", 0.875, 0.125, 0.2129], ["Si", 0.625, 0.875, 0.2129], ["Si", 0.875, 0.625, 0.2129], ["Si", 0.0, 0.25, 0.1703], ["Si", 0.25, 0.0, 0.1703], ["Si", 0.0, 0.75, 0.1703], ["Si", 0.25, 0.5, 0.1703], ["Si", 0.5, 0.25, 0.1703], ["Si", 0.75, 0.0, 0.1703], ["Si", 0.5, 0.75, 0.1703], ["Si", 0.75, 0.5, 0.1703], ["Si", 0.125, 0.125, 0.1277], ["Si", 0.375, 0.375, 0.1277], ["Si", 0.125, 0.625, 0.1277], ["Si", 0.375, 0.875, 0.1277], ["Si", 0.625, 0.125, 0.1277], ["Si", 0.875, 0.375, 0.1277], ["Si", 0.625, 0.625, 0.1277], ["Si", 0.875, 0.875, 0.1277], ["Si", 0.9999, 0.9993, 0.083], ["Si", 0.2484, 0.2498, 0.0843], ["Si", 0.0005, 0.5013, 0.0864], ["Si", 0.2518, 0.7458, 0.0845], ["Si", 0.4943, 0.0014, 0.0865], ["Si", 0.7588, 0.2437, 0.0849], ["Si", 0.5045, 0.4975, 0.0827], ["Si", 0.7497, 0.7481, 0.0847], ["Si", 0.1303, 0.3855, 0.0446], ["Si", 0.3683, 0.1212, 0.0419], ["Si", 0.1222, 0.8675, 0.0421], ["Si", 0.369, 0.6148, 0.0397], ["Si", 0.6422, 0.3724, 0.0423], ["Si", 0.8773, 0.1209, 0.0373], ["Si", 0.6133, 0.8699, 0.0454], ["Si", 0.8837, 0.629, 0.0432], ["Si", 0.9346, 0.2397, 0.9753], ["Si", 0.2565, 0.9759, 0.9992], ["Si", 0.0293, 0.7202, 0.9973], ["Si", 0.2194, 0.5153, 0.9954], ["Si", 0.5308, 0.2192, 0.0078], ["Si", 0.7198, 0.0076, 0.0043], ["Si", 0.4649, 0.7758, 0.0023], ["Si", 0.8025, 0.4725, 0.0026], ["O", 0.0575, 0.578, 0.5523], ["Si", 0.1788, 0.1649, 0.4945], ["O", 0.7623, 0.9216, 0.9636], ["O", 0.092, 0.138, 0.7966], ["O", 0.5904, 0.9062, 0.8911], ["O", 0.6181, 0.1104, 0.9883], ["O", 0.0916, 0.5162, 0.6661], ["N", 0.4495, 0.0992, 0.8688], ["P", 0.29, 0.6428, 0.8605], ["O", 0.9049, 0.0691, 0.7557], ["O", 0.1444, 0.4309, 0.7991], ["Si", 0.0177, 0.425, 0.771], ["O", 0.6571, 0.8505, 0.6634], ["O", 0.666, 0.125, 0.8964], ["O", 0.2433, 0.5158, 0.7245], ["Si", 0.8971, 0.3775, 0.8493], ["O", 0.4466, 0.2029, 0.6532], ["Si", 0.6151, 0.8862, 0.7943], ["N", 0.9376, 0.3733, 0.5305], ["O", 0.7988, 0.2631, 0.8553], ["N", 0.1283, 0.6221, 0.9774], ["O", 0.1346, 0.7177, 0.7035], ["O", 0.9978, 0.97, 0.5656], ["N", 0.2537, 0.0623, 0.6533], ["O", 0.921, 0.3784, 0.997], ["P", 0.4207, 0.3471, 0.6529], ["O", 0.2836, 0.1904, 0.9227], ["O", 0.9244, 0.3504, 0.6684], ["N", 0.2634, 0.2688, 0.8411], ["P", 0.7339, 0.6012, 0.599], ["O", 0.7669, 0.055, 0.6896], ["P", 0.1341, 0.6799, 0.5772], ["O", 0.94, 0.9122, 0.4605], ["O", 0.3665, 0.8798, 0.9872], ["O", 0.3935, 0.6653, 0.8957], ["O", 0.5025, 0.812, 0.6046], ["O", 0.6405, 0.019, 0.8269], ["O", 0.465, 0.8985, 0.8088], ["N", 0.0748, 0.2176, 0.9562], ["O", 0.1683, 0.6799, 0.8732], ["O", 0.8509, 0.4901, 0.879], ["O", 0.9026, 0.4344, 0.8025], ["O", 0.2308, 0.6345, 0.6043], ["O", 0.9437, 0.9944, 0.9207], ["O", 0.0551, 0.3908, 0.604], ["O", 0.4571, 0.5869, 0.7398], ["O", 0.8889, 0.8039, 0.5329], ["N", 0.5063, 0.9491, 0.4693], ["O", 0.0232, 0.5409, 0.7397], ["Si", 0.1192, 0.1977, 0.8426], ["P", 0.5763, 0.039, 0.8691], ["N", 0.6291, 0.1229, 0.4482], ["O", 0.7064, 0.9685, 0.761], ["P", 0.3376, 0.8408, 0.7987], ["O", 0.9826, 0.4177, 0.4504], ["O", 0.5854, 0.7861, 0.7551], ["P", 0.4194, 0.3977, 0.942], ["N", 0.8258, 0.2387, 0.9387], ["O", 0.0255, 0.307, 0.8567], ["Si", 0.8316, 0.8714, 0.4929], ["Si", 0.4679, 0.7341, 0.7313], ["O", 0.6613, 0.5756, 0.6362], ["O", 0.093, 0.1033, 0.4577], ["P", 0.5116, 0.6358, 0.9231], ["O", 0.8744, 0.166, 0.5644], ["Si", 0.0315, 0.1517, 0.7498], ["P", 0.7434, 0.246, 0.9011], ["O", 0.3702, 0.875, 0.5356], ["O", 0.6578, 0.5691, 0.5571], ["O", 0.1221, 0.1012, 0.882], ["O", 0.8594, 0.8742, 0.7094], ["P", 0.8312, 0.2641, 0.5335], ["P", 0.1249, 0.586, 0.7074], ["O", 0.8501, 0.5128, 0.5937], ["P", 0.2764, 0.398, 0.8146], ["O", 0.5237, 0.7421, 0.9546], ["O", 0.471, 0.9793, 0.6607], ["P", 0.3787, 0.4676, 0.7354], ["N", 0.4297, 0.3841, 0.7002], ["O", 0.3454, 0.8001, 0.7519], ["Si", 0.7865, 0.9176, 0.6642], ["P", 0.3086, 0.7574, 0.5157], ["N", 0.8284, 0.2595, 0.4806], ["P", 0.1439, 0.1483, 0.661], ["O", 0.3043, 0.5014, 0.8493], ["O", 0.1912, 0.0073, 0.9526], ["O", 0.7907, 0.7302, 0.5958], ["N", 0.746, 0.9916, 0.5076], ["N", 0.5042, 0.5124, 0.9471], ["O", 0.3763, 0.6427, 0.5172], ["P", 0.385, 0.0749, 0.6303], ["O", 0.0317, 0.7579, 0.5986], ["O", 0.2757, 0.8048, 0.4702], ["Si", 0.6828, 0.7888, 0.8768], ["O", 0.5505, 0.4425, 0.4908], ["O", 0.0402, 0.1271, 0.6215], ["O", 0.3008, 0.0798, 0.4975], ["P", 0.8758, 0.8876, 0.9354], ["N", 0.3863, 0.4673, 0.4234], ["N", 0.7814, 0.5075, 0.4849], ["N", 0.6363, 0.6385, 0.8939], ["O", 0.7475, 0.7708, 0.4687], ["O", 0.5317, 0.0798, 0.5281], ["O", 0.1777, 0.7612, 0.5385], ["Si", 0.6699, 0.4694, 0.5198], ["P", 0.6213, 0.0335, 0.491], ["Si", 0.9086, 0.8342, 0.5826], ["O", 0.864, 0.9233, 0.6229], ["O", 0.6866, 0.7909, 0.8266], ["O", 0.2309, 0.9107, 0.8114], ["O", 0.422, 0.3505, 0.8961], ["N", 0.1122, 0.6299, 0.4435], ["N", 0.1125, 0.1697, 0.5421], ["P", 0.5187, 0.8472, 0.6479], ["O", 0.7664, 0.5284, 0.9563], ["P", 0.1542, 0.1306, 0.9303], ["O", 0.2877, 0.4303, 0.9564], ["Si", 0.3638, 0.2165, 0.8802], ["O", 0.0095, 0.2971, 0.7465], ["P", 0.0261, 0.1042, 0.5725], ["Si", 0.975, 0.4695, 0.5716], ["Si", 0.4126, 0.9956, 0.51], ["O", 0.3494, 0.705, 0.821], ["O", 0.2334, 0.2929, 0.4726], ["O", 0.7072, 0.3281, 0.5455], ["Si", 0.7291, 0.5062, 0.9086], ["P", 0.0485, 0.3783, 0.6536], ["O", 0.0779, 0.101, 0.704], ["N", 0.163, 0.2915, 0.6647], ["O", 0.8152, 0.8106, 0.8985], ["O", 0.9496, 0.7882, 0.9589], ["P", 0.8826, 0.409, 0.483], ["O", 0.4698, 0.2886, 0.9666], ["O", 0.5849, 0.6221, 0.4329], ["N", 0.3724, 0.3978, 0.7791], ["O", 0.461, 0.7584, 0.6815], ["P", 0.8102, 0.9935, 0.7314], ["O", 0.6611, 0.3685, 0.9022]]}, "structure_after_r2scan": {"lattice_angstrom": [[10.88, 0.0, 0.0], [0.0, 10.88, 0.0], [0.0, 0.0, 31.939]], "sites_fractional": [["Si", 0.0187, 0.0023, 0.4294], ["Si", 0.2879, 0.335, 0.4251], ["Si", 0.0304, 0.5368, 0.4168], ["Si", 0.2219, 0.7308, 0.4278], ["Si", 0.5214, 0.0257, 0.4202], ["Si", 0.753, 0.2149, 0.4316], ["Si", 0.5389, 0.4809, 0.4407], ["Si", 0.7015, 0.7203, 0.4235], ["Si", 0.129, 0.3845, 0.3778], ["Si", 0.3738, 0.1503, 0.3881], ["Si", 0.1351, 0.88, 0.3838], ["Si", 0.3567, 0.6034, 0.39], ["Si", 0.6479, 0.3664, 0.3899], ["Si", 0.8845, 0.1135, 0.3855], ["Si", 0.6165, 0.8731, 0.3794], ["Si", 0.8651, 0.6311, 0.3837], ["Si", 0.9997, 0.2479, 0.3416], ["Si", 0.257, 0.0107, 0.3425], ["Si", 0.9998, 0.7556, 0.3421], ["Si", 0.2513, 0.5033, 0.3368], ["Si", 0.5091, 0.2556, 0.3432], ["Si", 0.7518, 0.9974, 0.3406], ["Si", 0.4876, 0.7367, 0.3424], ["Si", 0.7521, 0.4981, 0.3414], ["Si", 0.125, 0.125, 0.2981], ["Si", 0.375, 0.375, 0.2981], ["Si", 0.125, 0.625, 0.2981], ["Si", 0.375, 0.875, 0.2981], ["Si", 0.625, 0.125, 0.2981], ["Si", 0.875, 0.375, 0.2981], ["Si", 0.625, 0.625, 0.2981], ["Si", 0.875, 0.875, 0.2981], ["Si", 0.0, 0.0, 0.2555], ["Si", 0.25, 0.25, 0.2555], ["Si", 0.0, 0.5, 0.2555], ["Si", 0.25, 0.75, 0.2555], ["Si", 0.5, 0.0, 0.2555], ["Si", 0.75, 0.25, 0.2555], ["Si", 0.5, 0.5, 0.2555], ["Si", 0.75, 0.75, 0.2555], ["Si", 0.125, 0.375, 0.2129], ["Si", 0.375, 0.125, 0.2129], ["Si", 0.125, 0.875, 0.2129], ["Si", 0.375, 0.625, 0.2129], ["Si", 0.625, 0.375, 0.2129], ["Si", 0.875, 0.125, 0.2129], ["Si", 0.625, 0.875, 0.2129], ["Si", 0.875, 0.625, 0.2129], ["Si", 0.0, 0.25, 0.1703], ["Si", 0.25, 0.0, 0.1703], ["Si", 0.0, 0.75, 0.1703], ["Si", 0.25, 0.5, 0.1703], ["Si", 0.5, 0.25, 0.1703], ["Si", 0.75, 0.0, 0.1703], ["Si", 0.5, 0.75, 0.1703], ["Si", 0.75, 0.5, 0.1703], ["Si", 0.125, 0.125, 0.1277], ["Si", 0.375, 0.375, 0.1277], ["Si", 0.125, 0.625, 0.1277], ["Si", 0.375, 0.875, 0.1277], ["Si", 0.625, 0.125, 0.1277], ["Si", 0.875, 0.375, 0.1277], ["Si", 0.625, 0.625, 0.1277], ["Si", 0.875, 0.875, 0.1277], ["Si", 0.9982, 0.0011, 0.0824], ["Si", 0.2484, 0.2491, 0.0844], ["Si", 0.9985, 0.5016, 0.086], ["Si", 0.2487, 0.7487, 0.0839], ["Si", 0.4931, 0.0022, 0.0862], ["Si", 0.7564, 0.246, 0.0841], ["Si", 0.5033, 0.4988, 0.0827], ["Si", 0.7487, 0.7488, 0.0848], ["Si", 0.1327, 0.3872, 0.045], ["Si", 0.3665, 0.1219, 0.041], ["Si", 0.1182, 0.87, 0.0404], ["Si", 0.3678, 0.6166, 0.0399], ["Si", 0.6392, 0.3758, 0.0411], ["Si", 0.8739, 0.1226, 0.0364], ["Si", 0.6128, 0.8708, 0.0453], ["Si", 0.8795, 0.6281, 0.0428], ["Si", 0.9303, 0.2386, 0.9735], ["Si", 0.2566, 0.9765, 0.9982], ["Si", 0.0228, 0.7204, 0.9972], ["Si", 0.2179, 0.5184, 0.995], ["Si", 0.5276, 0.2223, 0.0072], ["Si", 0.7161, 0.0103, 0.0042], ["Si", 0.4641, 0.7774, 0.0028], ["Si", 0.8004, 0.4729, 0.0008], ["O", 0.0584, 0.5826, 0.5511], ["Si", 0.1809, 0.1665, 0.4931], ["O", 0.7566, 0.9275, 0.9624], ["O", 0.0887, 0.1331, 0.795], ["O", 0.5802, 0.9105, 0.8885], ["O", 0.6156, 0.1136, 0.9879], ["O", 0.1297, 0.4964, 0.6686], ["N", 0.4426, 0.1056, 0.8655], ["P", 0.2913, 0.6562, 0.8606], ["O", 0.8963, 0.0911, 0.7514], ["O", 0.1334, 0.4507, 0.8014], ["Si", 0.017, 0.4299, 0.769], ["O", 0.6587, 0.8512, 0.6633], ["O", 0.6569, 0.1286, 0.8952], ["O", 0.2457, 0.5604, 0.7311], ["Si", 0.886, 0.3761, 0.8447], ["O", 0.4154, 0.189, 0.6584], ["Si", 0.6153, 0.8894, 0.7914], ["N", 0.942, 0.3741, 0.5302], ["O", 0.7863, 0.264, 0.8522], ["N", 0.1239, 0.6232, 0.9777], ["O", 0.1083, 0.7186, 0.6945], ["O", 0.9982, 0.9696, 0.5636], ["N", 0.2426, 0.0353, 0.6474], ["O", 0.9174, 0.3781, 0.9952], ["P", 0.3605, 0.3278, 0.6531], ["O", 0.2792, 0.1954, 0.9211], ["O", 0.9495, 0.3423, 0.6682], ["N", 0.2531, 0.2796, 0.8405], ["P", 0.7423, 0.5963, 0.6001], ["O", 0.7576, 0.062, 0.6864], ["P", 0.1352, 0.6848, 0.5759], ["O", 0.9444, 0.9128, 0.461], ["O", 0.3651, 0.8787, 0.9863], ["O", 0.3914, 0.6715, 0.8973], ["O", 0.5105, 0.8083, 0.6028], ["O", 0.637, 0.0234, 0.8251], ["O", 0.4639, 0.908, 0.8019], ["N", 0.0728, 0.2164, 0.9562], ["O", 0.1718, 0.7035, 0.8715], ["O", 0.8427, 0.4909, 0.8741], ["O", 0.8938, 0.4277, 0.7971], ["O", 0.2303, 0.6389, 0.6034], ["O", 0.952, 0.9884, 0.9248], ["O", 0.0704, 0.396, 0.6027], ["O", 0.4709, 0.5743, 0.7359], ["O", 0.8842, 0.8037, 0.5322], ["N", 0.5079, 0.9507, 0.4687], ["O", 0.0197, 0.542, 0.7362], ["Si", 0.113, 0.1985, 0.8407], ["P", 0.5692, 0.044, 0.8664], ["N", 0.6302, 0.1242, 0.4475], ["O", 0.7059, 0.9748, 0.7587], ["P", 0.3411, 0.8387, 0.7939], ["O", 0.9878, 0.4223, 0.4504], ["O", 0.5917, 0.7834, 0.7531], ["P", 0.4172, 0.4002, 0.9411], ["N", 0.8258, 0.2371, 0.9351], ["O", 0.0133, 0.3037, 0.8528], ["Si", 0.8318, 0.8744, 0.4919], ["Si", 0.4785, 0.7228, 0.7289], ["O", 0.6731, 0.5712, 0.638], ["O", 0.0954, 0.1042, 0.4567], ["P", 0.5111, 0.6391, 0.9234], ["O", 0.8772, 0.1667, 0.5634], ["Si", 0.0346, 0.155, 0.7474], ["P", 0.7381, 0.2476, 0.8989], ["O", 0.371, 0.8785, 0.5353], ["O", 0.6665, 0.5643, 0.5584], ["O", 0.119, 0.1037, 0.8807], ["O", 0.8632, 0.8894, 0.7071], ["P", 0.8354, 0.2651, 0.5318], ["P", 0.1236, 0.5913, 0.7057], ["O", 0.8602, 0.5087, 0.5956], ["P", 0.2655, 0.4124, 0.8157], ["O", 0.527, 0.7431, 0.9555], ["O", 0.4651, 0.9687, 0.6608], ["P", 0.367, 0.4737, 0.7348], ["N", 0.3803, 0.3799, 0.6995], ["O", 0.3526, 0.7842, 0.7491], ["Si", 0.785, 0.9238, 0.662], ["P", 0.3106, 0.7616, 0.5146], ["N", 0.8342, 0.261, 0.4794], ["P", 0.1425, 0.1303, 0.6564], ["O", 0.2957, 0.5124, 0.8513], ["O", 0.1954, 0.01, 0.9511], ["O", 0.7971, 0.726, 0.5967], ["N", 0.7482, 0.9958, 0.507], ["N", 0.5044, 0.5138, 0.9462], ["O", 0.3776, 0.6465, 0.5168], ["P", 0.3816, 0.0639, 0.6298], ["O", 0.0334, 0.7625, 0.5976], ["O", 0.2782, 0.8086, 0.4693], ["Si", 0.6776, 0.7955, 0.8754], ["O", 0.5534, 0.4443, 0.4909], ["O", 0.0344, 0.1265, 0.6202], ["O", 0.3026, 0.0817, 0.4971], ["P", 0.8714, 0.8869, 0.936], ["N", 0.3883, 0.4676, 0.4232], ["N", 0.7855, 0.5091, 0.4851], ["N", 0.6341, 0.6439, 0.8933], ["O", 0.7473, 0.775, 0.4675], ["O", 0.5337, 0.081, 0.5276], ["O", 0.179, 0.7655, 0.5373], ["Si", 0.6738, 0.4692, 0.5195], ["P", 0.6227, 0.0357, 0.4903], ["Si", 0.9078, 0.8337, 0.5812], ["O", 0.8588, 0.9271, 0.6201], ["O", 0.6835, 0.7958, 0.8252], ["O", 0.2297, 0.9053, 0.8036], ["O", 0.4177, 0.3546, 0.895], ["N", 0.1136, 0.6353, 0.4428], ["N", 0.1136, 0.1709, 0.5409], ["P", 0.5218, 0.841, 0.6465], ["O", 0.7687, 0.5282, 0.9538], ["P", 0.1524, 0.1319, 0.9292], ["O", 0.2864, 0.4343, 0.9558], ["Si", 0.3572, 0.2227, 0.8783], ["O", 0.0351, 0.3021, 0.7451], ["P", 0.0246, 0.1037, 0.5697], ["Si", 0.9821, 0.4703, 0.5707], ["Si", 0.4147, 0.9979, 0.5092], ["O", 0.3619, 0.7131, 0.8221], ["O", 0.2349, 0.2948, 0.472], ["O", 0.7114, 0.3265, 0.5444], ["Si", 0.7264, 0.5084, 0.9064], ["P", 0.07, 0.3726, 0.6511], ["O", 0.0775, 0.1012, 0.7014], ["N", 0.1815, 0.274, 0.6585], ["O", 0.8096, 0.8222, 0.8968], ["O", 0.9316, 0.7783, 0.9595], ["P", 0.8871, 0.4114, 0.4824], ["O", 0.4668, 0.2899, 0.9653], ["O", 0.5866, 0.6232, 0.4328], ["N", 0.3615, 0.415, 0.7805], ["O", 0.469, 0.7474, 0.6793], ["P", 0.8064, 0.0061, 0.7284], ["O", 0.6574, 0.3707, 0.9016]]}, "definitions": "The barrier for holes is the channel's valence edge less the insulator's, and that for electrons is the insulator's conduction edge less the channel's. By our own rule, the glass's valence edge passes over one filled level for every 20 anions, which in oxides usually puts it 0.2 to 0.7 eV under the highest, and with nitrogen can put it further. Its conduction edge passes over up to as many empty levels that are spread over fewer than ten atoms.", "notes_on_the_results": {"why_null": "Most of this design's stacks have no gap, so charge can cross their interfaces and pin the line-up. The mean barriers are left null, as are those of each stack with no gap."}, "run_times": ["r²SCAN and HSE06 on the channel's crystal in our DFT code (8 atoms): 26 s on 16 vCPUs (Intel Xeon).", "melt, quench and vibrations of the glass with PET-MAD, 6 runs (114 atoms): 2,068 to 2,422 s each on 4 vCPUs (AMD EPYC).", "r²SCAN relaxation of the glass in our DFT code, 4 runs (114 atoms): 486 to 1,021 s each on 16 vCPUs (AMD EPYC, Intel Xeon).", "levels of the glass in our DFT code, once with HSE06 and twice with dielectric-dependent PBE0, 4 runs (114 atoms): 433 to 533 s each on 16 vCPUs (Intel Xeon).", "r²SCAN relaxation of the glass in our DFT code, with no result, 2 runs: 834 to 1,367 s each on 16 vCPUs (AMD EPYC, Intel Xeon).", "melt and quench of the insulator on the channel with PET-MAD, 10 runs (226 atoms): 649 to 1,453 s each on 16 vCPUs (AMD EPYC, Intel Xeon).", "r²SCAN relaxation of the stack in our DFT code, 10 runs (226 atoms): 111 to 513 s each on 16 vCPUs (AMD EPYC, Intel Xeon)."]}